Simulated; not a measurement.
{"formula": "C10H6Br2Cl4CuN2", "space_group": "C2/c", "property": "Bader charges", "method": {"name": "r²SCAN+rVV10, with Bader's analysis of the density", "program": "our DFT code", "known_error": "In our tests on over 100 crystals, our DFT code's and VASP's mean charges of an element differed by 0.01 e in the median, and by about 0.3 e at most, in perchlorates, where our DFT code's match a calculation with all the electrons."}, "notes": ["Sites are numbered by element in the order of the structure's list, and are given only where an element's atoms differ by 0.05 e or more.", "A Bader charge is not an oxidation state: in a salt it's usually smaller, and in an alloy it also counts how the atoms share the space.", "Our own script averages the atoms' charges, and gives any maximum of the density on a bond between two like atoms of a non-metal or metalloid to those atoms.", "The remaining notes are on the crystal's structure and ground state.", "r²SCAN binds monovalent Cu in halides too weakly against divalent Cu and the metal, by 0.3 to 0.5 eV for each Cu atom in our tests against measurement. So it makes the real CuCl, CuBr and CuI unstable, and halides with less Cu too stable.", "Without a U, the gap in r²SCAN+rVV10 of a compound with moments on an open d shell can be several times too narrow.", "r²SCAN+rVV10 can choose the wrong magnetic order, or give one to a crystal that really has none."], "structure": {"cell": {"a": 7.952, "b": 12.697, "c": 14.534, "beta": 91.54}, "sites": [["Cu", "4e", 0, 0.2034, 0.25], ["C", "8f", 0.0022, 0.2555, 0.9257], ["C", "8f", 0.059, 0.3156, 0.0786], ["C", "8f", 0.0682, 0.3317, 0.9845], ["C", "8f", 0.0728, 0.1677, 0.5361], ["C", "8f", 0.0814, 0.1581, 0.4416], ["N", "8f", 0.0142, 0.2313, 0.3849], ["H", "8f", 0.0098, 0.2652, 0.852], ["H", "8f", 0.1279, 0.4015, 0.9579], ["H", "8f", 0.1422, 0.0922, 0.4089], ["Br", "8f", 0.1588, 0.0598, 0.6134], ["Cl", "8f", 0.1424, 0.4075, 0.1536], ["Cl", "8f", 0.2374, 0.359, 0.7563]], "relaxed_in": "r²SCAN+rVV10", "starting_structure": "a measured one from the Crystallography Open Database"}, "values": {"mean_charges_e": {"Cu": 1.03, "C": 0.24, "N": -1.3, "H": 0.14, "Br": -0.02, "Cl": -0.4}, "charges_of_unlike_sites_e": {"C1": 0.02, "C2": 0.65, "C3": 0.04, "C4": -0.09, "C5": 0.56, "Cl1": -0.18, "Cl2": -0.62}, "mean_basin_volumes_Å3": {"Cu": 12.2, "C": 10.0, "N": 12.2, "H": 5.9, "Br": 35.3, "Cl": 30.7}}, "ground_state": {"method": "r²SCAN+rVV10", "program": "our DFT code", "energy_above_hull_meV_per_atom": 255, "magnetic_order": "antiferromagnetic"}, "notes_on_the_results": {"notes": ["The remaining notes are on the crystal's structure and ground state.", "The spins lie 7.5 Å or more apart and hardly couple, so they would be paramagnetic at all but the lowest temperatures."]}, "run_times": {"this_property": ["Our DFT code, r²SCAN+rVV10 single point with Bader charges (100 atoms, 40 k-points, spin-polarised): 4.1 min on 16 vCPUs (AMD EPYC)."]}}